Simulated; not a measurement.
{"formula": "Ag8Sn3", "space_group": "C2/m", "property": "Mössbauer parameters", "of": {"nucleus": "119Sn"}, "method": {"name": "r²SCAN", "program": "dft", "known_error": "In our tests its isomer shifts missed 27 measured ones by 0.12 mm/s on average, and its splittings were typically a quarter off, and too large for tin(II)."}, "notes": ["The parameters are for atoms at rest. Velocities are for the γ ray of 23.87 keV. The splitting has the sign of eQVzz, for the excited level's tabulated quadrupole moment Q of −132 mb (Stone, IAEA, INDC(NDS)-0833, 2021). A site's number counts its element's sites in the structure's order.", "The isomer shift is against CaSnO₃ or SnO₂, from the density at the nucleus by a straight line that is fitted to the measured shifts of 27 sites. How well it ranks similar crystals hasn't been tested.", "Spin–orbit coupling is left out, which can move the gradients at and beside Sn. In our tests it moved some heavy elements' by next to nothing, and Bi's in Bi₂Se₃ by over half.", "Where the asymmetry is near 1, the signs and Vzz's axis say little.", "The remaining notes are on the crystal's structure and ground state.", "r²SCAN puts grey tin, the reference for Sn, about 0.1 eV per atom too far below white tin, the metal (against the real difference in Mehl et al., arXiv:2010.07168). So a metal's formation energy can be about 0.1 eV too high for each Sn atom, as our fit to measured intermetallics also finds, with a wide scatter. That changes its energy above the hull only where elemental Sn is a competing phase."], "caution": "Some of these results are doubtful; see the notes after them.", "structure": {"cell": {"a": 9.368, "b": 4.238, "c": 10.916, "beta": 103.84}, "sites": [["Ag", "4i", 0.1775, 0, 0.2707], ["Ag", "4i", 0.2755, 0, 0.9112], ["Ag", "4i", 0.3637, 0, 0.5475], ["Ag", "4i", 0.4531, 0, 0.1809], ["Sn", "2a", 0, 0, 0], ["Sn", "4i", 0.0988, 0, 0.6433]], "relaxed_in": "r²SCAN", "starting_structure": "a calculated one from the Alexandria database"}, "values": {"sites": {"Sn1": {"isomer_shift_mm_per_s": 2.16, "quadrupole_splitting_mm_per_s": -0.12}, "Sn2": {"isomer_shift_mm_per_s": 2.25, "quadrupole_splitting_mm_per_s": -0.45, "Vzz_1e21_V_per_m2": 4.93, "asymmetry": 0.81, "Vzz_axis": "along its bonds to Ag and Sn"}}, "mean_isomer_shift_mm_per_s": 2.22}, "ground_state": {"method": "r²SCAN", "program": "dft", "energy_above_hull_meV_per_atom": 54, "magnetic_order": "none"}, "notes_on_the_results": {"notes": ["At Sn1, a coarser mesh of k-points changes the quadrupole splitting by 0.04 mm/s.", "So its gradient, in 10²¹ V/m², isn't given as a value: Vzz = +1.36 at 76° to its shortest bond (to Ag) and η = 0.54.", "At Sn2, a coarser mesh of k-points changes the quadrupole splitting by 0.02 mm/s.", "By Löwdin's projections, Sn1's valence shell holds 1.67 s and 3.27 p electrons, of which the p orbital along the axis of Vzz holds 1.09 electrons, and the two across it 1.09 each on average; Sn2's valence shell holds 1.67 s and 3.17 p electrons, of which the p orbital along the axis of Vzz holds 0.97 electrons, and the two across it 1.10 each on average. These counts move charge from anions to cations, so they compare only between sites with like neighbours, and to about 0.03 electron. In our tests an imbalance of under 0.2 electron followed the gradient poorly. In a few test crystals an s electron was worth about +3.6 mm/s of shift, and a p electron −0.4."]}, "run_times": {"this_property": ["r²SCAN single point with electric field gradients, 2 runs (11 atoms): 20 s (480 k-points) and 28 s (960 k-points) on 16 vCPUs (AMD EPYC).", "r²SCAN single point (11 atoms, 480 k-points): 29 s on 16 vCPUs (AMD EPYC).", "Together these used 21 vCPU-minutes."]}}